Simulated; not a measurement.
{"formula": "C14H23NO2", "space_group": "P-1", "property": "band gap", "method": {"name": "HSE06, without phonons or spin–orbit coupling, but for the values that name the coupling", "program": "dft", "known_error": "In our tests on crystals of molecules or rare-gas atoms, HSE06's gap was 2 to 4.6 eV narrower than our G₀W₀'s and 3.8 narrower than one measured band gap, though 0.3 above one edge of absorption."}, "notes": ["Coordinates of k are in the reciprocal axes of the conventional cell."], "structure": {"cell": {"a": 5.186, "b": 8.578, "c": 13.651, "alpha": 76.96, "beta": 79.02, "gamma": 80.68}, "sites": [["C", "2i", 0.0065, 0.4578, 0.1496], ["C", "2i", 0.0519, 0.3359, 0.3345], ["C", "2i", 0.0736, 0.305, 0.2271], ["C", "2i", 0.089, 0.1777, 0.4126], ["C", "2i", 0.1259, 0.2369, 0.5058], ["C", "2i", 0.2173, 0.6613, 0.2099], ["C", "2i", 0.156, 0.1027, 0.0581], ["C", "2i", 0.2123, 0.5743, 0.1246], ["C", "2i", 0.326, 0.5703, 0.3046], ["C", "2i", 0.3095, 0.366, 0.4597], ["C", "2i", 0.3318, 0.0658, 0.3761], ["C", "2i", 0.3342, 0.2023, 0.1938], ["C", "2i", 0.3451, 0.0401, 0.2685], ["C", "2i", 0.3692, 0.1835, 0.083], ["H", "2i", -0.0152, 0.2848, 0.7647], ["H", "2i", -0.0434, 0.1607, 0.0809], ["H", "2i", 0.0206, 0.5756, 0.9202], ["H", "2i", 0.0644, 0.7102, 0.4579], ["H", "2i", 0.0855, 0.7701, 0.7643], ["H", "2i", 0.088, 0.883, 0.574], ["H", "2i", 0.1462, 0.6001, 0.6458], ["H", "2i", 0.1703, 0.6675, 0.0585], ["H", "2i", 0.1844, 0.48, 0.8206], ["H", "2i", 0.1727, 0.9819, 0.2657], ["H", "2i", 0.1612, 0.9766, 0.097], ["H", "2i", 0.2103, 0.1427, 0.5633], ["H", "2i", 0.1833, 0.106, 0.9764], ["H", "2i", 0.3362, 0.7606, 0.18], ["H", "2i", 0.2798, 0.4635, 0.5012], ["H", "2i", 0.3376, 0.949, 0.4289], ["H", "2i", 0.4097, 0.5125, 0.1023], ["H", "2i", 0.3785, 0.3024, 0.0331], ["H", "2i", 0.4386, 0.8862, 0.9347], ["H", "2i", 0.4401, 0.1694, 0.7234], ["H", "2i", 0.5012, 0.261, 0.2012], ["H", "2i", 0.5131, 0.1155, 0.3771], ["H", "2i", 0.518, 0.3162, 0.4568], ["O", "2i", 0.417, 0.0589, 0.7603], ["O", "2i", 0.4824, 0.6325, 0.3391], ["N", "2i", 0.2469, 0.4283, 0.3557]], "relaxed_in": "r²SCAN+rVV10", "starting_structure": "a measured one from the Crystallography Open Database"}, "values": {"band_gap_eV": 6.0, "gap_type": "indirect", "valence_top_at": "zone-boundary point k = (0, 0, 0.5)", "conduction_bottom_at": "zone-boundary point k = (0.5, 0.5, 0)", "least_direct_gap_eV": 6.17, "least_direct_gap_at": "zone-boundary point k = (0, 0.5, 0)", "band_gap_with_spin_orbit_eV": 6.0}, "ground_state": {"method": "r²SCAN+rVV10", "program": "dft", "energy_above_hull_meV_per_atom": 92, "band_gap_eV": 4.92, "magnetic_order": "none"}, "notes_on_the_results": {"notes": ["Spin–orbit coupling doesn't change the gap in r²SCAN on this structure, and so is taken not to change HSE06's.", "The remaining notes are on the crystal's structure and ground state.", "Its volume ends 5% smaller than in the measured structure from which it began. The calculation leaves out thermal and zero-point expansion."]}, "run_times": {"this_property": ["HSE06 single point with band energies (80 atoms, 12 k-points, bands at 5 k-points): 16 s on 32 vCPUs (AMD EPYC).", "r²SCAN single point, 2 runs (80 atoms): 6 s (20 k-points) and 40 s (80 k-points) on 16 vCPUs.", "r²SCAN single point with band energies, 3 runs (80 atoms, 20 k-points): from 9 s (bands at 15 k-points) to 46 s (bands at 80 k-points) on 16 vCPUs, summing to 91 s.", "r²SCAN+SOC single point with band energies (80 atoms, 20 k-points, with a search for the band edges over many further k-points): 48 s on 16 vCPUs (Intel Xeon).", "Together these used 58 vCPU-minutes.", "Of these, the runs added for a study of the band edges with spin–orbit coupling (methods run: r²SCAN, r²SCAN+SOC) used 49 vCPU-minutes.", "A calculation may also rest on runs that weren't added for it."]}}